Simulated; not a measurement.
{"formula": "NH4CuWSe4", "space_group": "P1", "property": "refractive index and optical absorption", "method": {"name": "r²SCAN+rVV10 by independent particles, moved to HSE06's gap, without excitons, local fields, phonons or spin–orbit coupling", "program": "dft", "known_error": "In our tests on 54 crystals with direct gaps over 1.2 eV, it missed the refractive index measured below the gap by 3% on average, while Abbe numbers were about a quarter too high, and absorption near the edge was often only half the measured."}, "notes": ["Local fields would lower the index and the absorption most for light polarised perpendicular to its chains. If p, d or f levels of W form a band edge, spin–orbit coupling mixes them, which can brighten a weak or forbidden transition, though not one that parity forbids.", "The onsets share the error of HSE06's gap. In our tests on nine compounds of Cu with an early transition metal, HSE06 was usually too wide, by 0.3 eV on average, and in two such oxides of Ag it was within 0.25.", "Coordinates of k are in the reciprocal axes of the conventional cell.", "The remaining notes are on the crystal's structure and ground state.", "r²SCAN+rVV10 puts Cu's and Ag's filled d levels too high, so such a compound's gap is typically 0.6 to 1.1 eV too narrow, and can close."], "values": {"refractive_index_at_long_wavelengths": 2.67, "electronic_permittivity": 7.11, "refractive_index_at_589_nm": 3.3, "refractive_index_at_589_nm_by_polarisation": {"nearly perpendicular to the ab plane": 3.16, "at 39° from b": 3.24, "at 14° from a": 3.48}, "birefringence_at_long_wavelengths": 0.197, "birefringence_at_589_nm": 0.323, "abbe_number": null, "onset_of_direct_absorption_at_1_per_μm_eV": 2.21, "onset_above_band_gap_eV": 0.47, "onset_of_direct_absorption_at_10_per_μm_eV": 2.31, "direct_absorption_at_589_nm_per_μm": 0, "efficiency_of_an_ideal_solar_cell_0.5_μm_thick_by_direct_absorption_percent": 13.5}, "structure": {"cell": {"a": 5.543, "b": 6.445, "c": 6.51, "alpha": 81.28, "beta": 64.89, "gamma": 64.72}, "sites": [["N", "1a", 0, 0, 0], ["H", "1a", 0.0264, 0.8452, 0.079], ["H", "1a", 0.0703, 0.0914, 0.061], ["H", "1a", 0.1193, 0.9682, 0.8269], ["H", "1a", 0.7841, 0.0942, 0.0322], ["Cu", "1a", 0.2478, 0.5054, 0.5001], ["W", "1a", 0.7472, 0.5057, 0.5009], ["Se", "1a", 0.1913, 0.4157, 0.18], ["Se", "1a", 0.3886, 0.8238, 0.4212], ["Se", "1a", 0.6247, 0.19, 0.5822], ["Se", "1a", 0.7836, 0.5964, 0.817]], "relaxed_in": "r²SCAN+rVV10", "starting_structure": "a calculated one from the Open Quantum Materials Database"}, "ground_state": {"method": "r²SCAN+rVV10", "program": "dft", "energy_above_hull_meV_per_atom": 0, "magnetic_order": "none"}, "notes_on_the_results": {"notes": ["Every transition is moved up by 0.56 eV, which makes the least direct gap 2.21 eV, as in HSE06. The band gap in HSE06 is 1.74 eV, and without phonons nothing is absorbed between the two.", "The transition across r²SCAN+rVV10's least direct gap, at the zone-boundary point k = (0.5, 0.5, 0), is weak: its Kane energy 2|p|²/m is 0.69 eV, as a mean over polarisations. The first transition at that point whose mean Kane energy is 1 eV or more lies 1.29 eV higher. But absorption is strong just above that gap, so the transition across the least direct gap doesn't describe the edge.", "The polarisations' onsets lie close together: their spread, from where one reaches 1 per μm to where all do, is 0.07 eV.", "Up to 9 eV, the mean ε₂, smoothed by 0.1 eV, has peaks of 6.9 at 2.6 eV, 8.3 at 3.6 eV and 6.0 at 5.1 eV.", "The mean index rises by 0.2881 from 656 to 486 nm, for an Abbe number of 8.0, which doesn't count, since the crystal absorbs at or near those wavelengths.", "Sunlight (AM1.5G) offers 21.3 mA/cm² above the band gap of 1.74 eV, of which a film 500 nm thick on a mirror, with no reflection at its front, absorbs 10.3 by direct transitions. With only the radiative loss of a perfect absorber with that gap, a film's efficiency would be 13.5%. With so indirect a gap a real film also absorbs with a phonon's help, as silicon does, and could be far more efficient."]}, "run_times": {"this_property": ["HSE06 single point with band energies (11 atoms, 80 k-points, bands at 4 k-points): 28 s on 16 vCPUs (AMD EPYC).", "r²SCAN+rVV10 single point with independent-particle optics (11 atoms, 120 k-points, 60-point k-mesh for the optics, 97 bands, k·p interpolation between the k-points): 35 s on 16 vCPUs (Intel Xeon).", "r²SCAN+rVV10 single point with independent-particle optics (11 atoms, 120 k-points, 1 k-point for the optics, 23 empty bands): 19 s on 16 vCPUs (AMD EPYC).", "Together these used 22 vCPU-minutes."]}}